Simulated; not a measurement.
{"formula": "BiTeI", "space_group": "P2_1/m", "property": "point defect", "of": {"defect": "Mn on Bi's site"}, "method": {"name": "DD-RSH-CAM supercell at one k-point, with the atoms held where r²SCAN+rVV10 left them after a search in PBEsol, and corrected for its size", "program": "VASP 6.6.1, with our DFT code for the band gap and the permittivities, and pydefect 0.10.1 for the correction", "known_error": "Only four levels of V to Ni in semiconductors were checked, which were 0.5 eV from measured ones on average and up to 1.2."}, "notes": ["Charges from +4 to −2 were calculated, in a supercell of 48 atoms whose images lie 13.5 Å apart. There, at one mean-value k-point, away from Γ, VASP relaxed 40 defect structures with PBEsol, and then, with r²SCAN+rVV10, the best at each charge that the defect held. A relaxation stops, often at its first step in the second functional, once it is predicted to gain under 4 meV more in the first or 8 meV in the second, and that gain is counted. One that runs out of steps may have up to 50 meV left. The size correction (after Kumagai and Oba) uses a static permittivity of 8 to 36 by axis.", "Only the nearest neighbours are listed, so longer bonds may be left out.", "The remaining notes are on the crystal's structure and ground state.", "Without spin–orbit coupling, the gap in r²SCAN+rVV10 of a compound of Pb, Bi or Po can be far wider than the real one, as it is in PbTe and Bi₂Te₃.", "With spin–orbit coupling a gap in r²SCAN+rVV10 is usually too narrow, so it needn't be nearer the real one than the gap without."], "caution": "Some of these results are doubtful; see the notes after them.", "values": {"host_band_gap_eV": 1.81, "stable_charges": [0, -1], "transition_levels": [{"charges": "0/-1", "above_valence_band_eV": 0.18, "below_conduction_band_eV": 1.63}]}, "structure": {"cell": {"a": 6.97, "b": 4.36, "c": 7.677, "beta": 90.81}, "sites": [["Bi", "2e", 0.0129, 0.25, 0.2288], ["Te", "2e", 0.7359, 0.25, 0.9208], ["I", "2e", 0.273, 0.25, 0.5887]], "relaxed_in": "r²SCAN+rVV10", "starting_structure": "a calculated one from the Alexandria database"}, "ground_state": {"method": "r²SCAN+rVV10", "program": "our DFT code", "energy_above_hull_meV_per_atom": 10, "magnetic_order": "none"}, "notes_on_the_results": {"notes": ["VASP then ran DD-RSH-CAM on six of the defect's structures and on the perfect cell, with the atoms held. Those are the states that were stable in r²SCAN or might become so, with any other spin that lay lowest in PBEsol but that neither of the two could hold, and the hybrid hasn't tested any other charge. The valence-band top is the perfect cell's highest level, moved by r²SCAN's step from its k-point to the true top, and the gap of 1.8 eV is DD-RSH-CAM's by our DFT code. These values leave out spin–orbit coupling, which narrows the ground state's gap by 1.02 eV. DD-RSH-CAM's share of exact exchange falls from 100% at short range to 10% at long range, which is the inverse of the crystal's electronic permittivity, and is half way between at 0.4 Å.", "As the Fermi level rises through the gap, the defect's charge goes from 0 to −1. (0/−1) lies 0.18 eV above the valence-band top and 1.63 eV below the conduction-band bottom. No positive state was found to be stable in the gap (though the crossing (+1/0) lies only 0.06 eV inside the valence band).", "Counting from the valence-band top, the study from r²SCAN+rVV10's energies, in HSE06's gap of 1.7 eV, has (+1/0) at 0.35 eV; (0/−1) at 0.56 eV. That puts (+1/0) 1.38 eV and (0/−1) 1.17 eV below HSE06's conduction-band bottom.", "At a charge of 0, with four unpaired electrons and 84% of the atoms' spin on one Mn, it has 3 Te at 2.72 to 2.86 Å and 3 I at 2.76 to 3.01 Å, where Bi had 3 Te at 3.03 Å and 3 I at 3.28 Å. At a charge of −1, with five unpaired electrons and 98% of the atoms' spin on one Mn, it has 3 Te at 2.87 to 2.90 Å and 3 I at 2.98 to 3.10 Å, where Bi had 3 Te at 3.03 Å and 3 I at 3.28 Å.", "In DD-RSH-CAM some of the charge is in a band at a charge of +4, +2 and −2, so those are left out.", "At a charge of +1, DD-RSH-CAM leaves a force of 1.1 eV/Å, net of any in the perfect cell, on an atom of a localised state that misses being stable by 0.06 eV, so that state might gain up to some tenths of an eV by relaxing.", "At a charge of +4 at least one starting structure didn't settle, or rearranged the whole cell, and is left out. Where Mn has a partly filled d or f shell, its levels are less sure, since its structures and spins come from semilocal functionals, and a hybrid too can misplace such a shell.", "The remaining notes are on the crystal's structure and ground state.", "The crystal lies 10 meV per atom above another structure of this formula, one from the Materials Project in space group P3m1."]}, "run_times": {"this_property": ["Our DFT code, r²SCAN DFPT permittivity and Born charges with their ground state (6 atoms, 72 k-points, 270-point k-mesh for the density and further k-points of its own for the field's response): 38 s on 16 vCPUs (AMD EPYC).", "Our DFT code, RPA@r²SCAN dielectric matrix at one q-point with its ground state (6 atoms, 2 k-points, 973 empty bands, 150 eV screening cutoff): 10 s on 16 vCPUs (AMD EPYC).", "Our DFT code, DD-RSH-CAM single point (6 atoms, 72 k-points): 2.4 min on 16 vCPUs (Intel Xeon).", "Our DFT code, DD-RSH-CAM's screened stand-in single point with band energies (6 atoms, 72 k-points, bands at 6 k-points): 2.8 min on 16 vCPUs (Intel Xeon).", "Our DFT code, r²SCAN single point, 2 runs (6 atoms): 10 s (48 k-points) and 14 s (168 k-points) on 4 vCPUs (Intel Xeon).", "Our DFT code, r²SCAN single point with band energies, 4 runs (6 atoms): from 11 s (105 k-points, bands at 4 k-points) to 26 s (48 k-points, bands at 95 k-points) on 4 vCPUs (Intel Xeon), summing to 65 s.", "Our DFT code, HSE06 single point with band energies (6 atoms, 48 k-points, bands at 5 k-points): 60 s on 16 vCPUs (AMD EPYC).", "Our DFT code, r²SCAN DFPT Γ-point phonons, permittivity and Born charges with their ground state (6 atoms, 72 k-points, 270-point k-mesh for the density and further k-points of its own for the field's response): 55 s on 16 vCPUs (AMD EPYC).", "pydefect, finite-size charge corrections, 46 runs: 1 to 5 s each on 4 vCPUs, summing to 2.2 min.", "Its runs, timed or not, include those on the perfect crystal, and the semilocal search for the defect's structures."]}}